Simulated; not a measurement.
{"title": "First ligand exchange, on α-cristobalite SiO₂(101) with 4.9 single silanols per nm²: Zr(NEt₂)₄ binds at O–H and loses NEt₂ as HNEt₂", "sort": "first ligand exchange", "process": "Steps of this sort occur in a precursor's half-cycle of atomic layer deposition. These molecules and this surface are one of many combinations that were calculated for comparison, and need not be a working process.", "equation": "O–H* + Zr(NEt₂)₄ → O–Zr(NEt₂)₃* + HNEt₂", "notation": "A star marks what is bound to the surface. NEt₂ is diethylamido.", "surface": "α-cristobalite SiO₂(101) with 4.9 single silanols per nm²", "molecules": ["Zr(NEt₂)₄, tetrakis(diethylamido)zirconium", "HNEt₂, diethylamine"], "series": [{"series": "on several surfaces: Zr(NEt₂)₄ binds at X–H and loses NEt₂ as HNEt₂", "what_changes": "the surface", "here": "α-cristobalite SiO₂(101) with 4.9 single silanols per nm²"}, {"series": "on α-cristobalite SiO₂(101) with 4.9 single silanols per nm²: M(NEt₂)₄ binds at O–H and loses NEt₂ as HNEt₂", "what_changes": "the central atom M", "here": "Zr"}, {"series": "on α-cristobalite SiO₂(101) with 4.9 single silanols per nm²: ZrL₄ binds at O–H and loses L as HL", "what_changes": "the ligand L", "here": "NEt₂"}], "method": {"slab": "The slab was cut from the bulk crystal, with two sheets of tetrahedra. Its lowest layers are held at the bulk's places, and their cut bonds are capped with H. Its top was annealed with the learned potential PET-MAD-S 1.6, and r²SCAN+rVV10 then chose among several forms. The cell has r²SCAN+rVV10's own lattice constants. For this record DFT relaxed all but the 40 held atoms of the slab's 112 (Si₃₂H₁₆O₆₄), in a periodic cell of 12.86 by 12.86 Å at 99° (1.63 nm²) that is 30 Å high. Any DFT that went into making the slab beforehand, as for its lattice constants, was done in our DFT code, another plane-wave PAW code.", "dft": "Plane-wave PAW DFT in VASP 6.6.1, with a cutoff of 500 eV, the Γ point alone, Gaussian smearing of 0.01 eV and a dipole correction. Each gas is one molecule in a box, at the same cutoff. The PAW datasets are VASP's C_GW_new, H_GW, N_GW_new, O_GW_new, Si and Zr_sv_GW, whose projectors are applied in real space on slabs. Structures were converged on r²SCAN+rVV10's own forces, to 0.03 eV/Å unless a doubt says otherwise, by our optimiser, in which a learned potential only chooses the next point. Each energy is then a single point from a fresh start, with its total moment held at a whole number. Where a closed shell on a slab had orbitals that polarise easily, or a narrow gap, a start with opposed moments was tried too, and a triplet if that won, if the gap was narrow or, in r²SCAN+rVV10, if one atom had filled and empty levels close together. A molecule with a small gap was tried at other total moments. Other methods began from r²SCAN+rVV10's moments, and on a slab kept an open shell's total. The lowest state is given, and that search can miss a lower one. The values in HSE06-D3(BJ), rev-vdW-DF2 and RPBE are such single points on r²SCAN+rVV10's structures, and not those methods' own minima or saddles. RPBE has no dispersion term, so can put a state that dispersion binds, as it does a large adsorbed molecule, far too high. Short launches in RPBE start each run, seed its spins, and print the charges of r²SCAN+rVV10's orbitals, which they then hold still. Their energies and forces, of which VASP can warn, aren't used.", "search": "Paths were searched with the potential PET-MAD (PET-MAD-S 1.6, learned from r²SCAN without spin), with D3(BJ) added. From 16 choices of reacting atoms it relaxed 269 poses with the bonds half made, tried to climb from 33 of them to saddles, and drove the bonds from 20 other starts, and found 42 paths, repeats included. The choices were of these sorts: at an OH bonded to one Si, with that group's own hydrogen; at an OH bonded to one Si, with the proton of a neighbour, an OH bonded to one Si; at an OH bonded to one Si, with that group's own hydrogen, from a start that also touches an OH bonded to one Si. A second learned potential made 192 further searches for saddles and relaxed 200 poses of the adsorbed gas. 5 of the lowest paths were then tried in DFT. The record gives one that runs downhill from the gas if there is one, and otherwise the lowest, preferring those without side reactions. A lower path, or another reaction altogether, may exist. Any barrier between the gas and the path's start wasn't searched for in DFT.", "clusters": "A value “on a cluster” is the slab's in HSE06-D3(BJ), plus the named method's less HSE06-D3(BJ)'s on C16H44N4OSiZr, which is cut from each structure around the reacting atoms, with H on its 3 cut bonds. A gas is its own cluster. Those runs are PySCF's, all-electron and scalar-relativistic (X2C), with density fitting and no counterpoise correction. The functionals are in x2c-TZVPPall with added diffuse functions, and the VV10 and rVV10 terms are evaluated on densities that were converged without them. Whatever the cluster leaves out, such as most of a molecule's binding by dispersion, stays the hybrid's. As a test of the cut, the change from r²SCAN+rVV10 to HSE06-D3(BJ) in the reaction energy differs by 0.11 eV between cluster and slab, or 7% of that value. In six other cases, ωB97M-V's values on a cluster lay a mean 0.07 eV (6%) from its values on the whole slab in our DFT code, mostly binding more, and 0.19 eV (25%) for one adsorption."}, "known_errors": ["This sort of step missed our check against measurements. Against 4 measured apparent activation energies, of silanes with silica's OH and of water with Al–CH₃, with zero-point terms added, r²SCAN+rVV10 was off by 0.27 eV on average (31% of their mean size), and too low in 2. On the same structures the error was 0.26 eV (30%) in HSE06-D3(BJ), 0.28 eV (33%) in rev-vdW-DF2, 0.48 eV (56%) in RPBE. Of 5 differences over 0.3 eV between those cases, r²SCAN+rVV10 had the right sign in 3, and was off by 0.45 eV (55%) on average. One reference was measured in supercritical CO₂, and one is our slope through two measured rates. No barrier of a metal precursor, or on a nitride, was checked. As a rough test of energies, one molecule's ligand exchanges in r²SCAN+rVV10 released this share of a whole cycle's measured heat, which includes the film's condensation: 72% for Al₂O₃. These checks, and any counts of repeated searches, are from calculations in our DFT code, another code. On our DFT code's structures for 81 cases, VASP's barriers and energies differed from that code's by a mean 0.016 eV in r²SCAN+rVV10 (1.4% of their mean size), by 0.009 eV or less in HSE06-D3(BJ) and RPBE (under 1%), and by 0.031 eV in rev-vdW-DF2 (3%). In the 38 quickest of 64 cases that were repeated whole, r²SCAN+rVV10's values differed by a median 0.013 eV (1%). But three of those searches ended with another path or site, and had values up to fourfold, or 1.5 eV, apart.", "In 97 random steps of this kind, searched with one potential, a second search with twice the tries found a path more than 0.1 eV lower, or one with no barrier, in 16, where barriers averaged 0.9 eV. Three slower ones hadn't ended, and neither search can find a mechanism that wasn't among its routes.", "In our DFT code, a finer k-mesh moved barriers and reaction energies by under 0.01 eV on average (under 1%), and by 0.17 eV at most.", "Energies are electronic ones, extrapolated to no smearing, with no zero-point, thermal or entropy terms and no spin–orbit coupling. They hold for this slab and coverage, and the slab's size wasn't varied for this case."], "doubts": ["Some of these results are doubtful; see the notes after them."], "reacting_bonds": {"site_and_mechanism": "at an OH bonded to one Si, with that group's own hydrogen", "bonds_to_form": ["H109–N116", "Zr113–O105"], "bonds_to_break": ["O105–H109"], "bonds_free_to_break_or_stay": ["Zr113–N116"]}, "outcome": "No barrier was found along this path. DFT followed it downhill to the reacted state. It starts 0.32 eV below the reactants apart, with the gas's nearest atom 2.7 Å from one of the surface's. The gas can also stay whole, as the adsorbed complex, and the barrier from that is unknown. The path's largest rise is from the path's end to the products apart.", "values": [{"quantity": "barrier from the path's start to its end", "definition": "No saddle was found, in r²SCAN+rVV10. The other methods didn't test that.", "eV": {"r²SCAN+rVV10": 0.0}}, {"quantity": "largest rise", "definition": "Each method's own largest rise from one state to a later one, between the reactants and the products, among the states that it calculated, but for the adsorbed complex. In r²SCAN+rVV10 it's from the path's end to the products apart.", "eV": {"r²SCAN+rVV10": 0.56, "HSE06-D3(BJ)": 0.39, "rev-vdW-DF2": 0.47, "RPBE": 0.42, "ωB97M-V on a cluster": 0.53}, "agreement": "The slab's 3 methods with dispersion span 0.17 eV, or 30% of r²SCAN+rVV10's value."}, {"quantity": "adsorption energy", "definition": "The energy of the adsorbed complex less that of the reactants apart. It's negative where the gas binds, before it reacts. Only places near the reacting sites were searched.", "eV": {"r²SCAN+rVV10": -1.25, "HSE06-D3(BJ)": -1.23, "rev-vdW-DF2": -1.1, "RPBE": 0.72, "ωB97M-V on a cluster": -1.25}, "agreement": "The slab's 3 methods with dispersion agree on the sign, and span 0.15 eV, or 12% of r²SCAN+rVV10's value. RPBE, without dispersion, has the opposite sign to r²SCAN+rVV10."}, {"quantity": "reaction energy", "definition": "The energy of the products apart less that of the reactants apart. It's negative where the step releases energy. The surface after was relaxed from this path's end, and may not be in its lowest form.", "eV": {"r²SCAN+rVV10": -1.59, "HSE06-D3(BJ)": -1.64, "rev-vdW-DF2": -1.42, "RPBE": -0.47, "ωB97M-V on a cluster": -1.65}, "agreement": "The slab's 3 methods with dispersion agree on the sign, and span 0.22 eV, or 14% of r²SCAN+rVV10's value. RPBE, without dispersion, has the same sign as r²SCAN+rVV10."}, {"quantity": "reaction energy to the lowest product found", "definition": "The same equation's energy, to the lowest product of a separate search over sites and conformers, which a learned potential proposed and DFT relaxed. No path to that product was calculated. This case's series take this value. Its route or site, before it relaxed: at an OH bonded to one Si, with the proton of a neighbour, an OH bonded to one Si. In it O98 is bonded to Si74 and Zr113; H102 is bonded to O105; O105 is bonded to H102, Si81 and Zr113; Zr113 is bonded to O98, N146, N161, N131 and O105.", "eV": {"r²SCAN+rVV10": -2.19, "HSE06-D3(BJ)": -2.19, "rev-vdW-DF2": -1.99, "RPBE": -0.71}, "agreement": "The slab's 3 methods with dispersion agree on the sign, and span 0.20 eV, or 9% of r²SCAN+rVV10's value. RPBE, without dispersion, has the same sign as r²SCAN+rVV10."}, {"quantity": "reaction energy before anything leaves", "definition": "The energy of the path's end less that of the reactants apart.", "eV": {"r²SCAN+rVV10": -2.14, "HSE06-D3(BJ)": -2.03, "rev-vdW-DF2": -1.89, "RPBE": 0.42, "ωB97M-V on a cluster": -2.18}, "agreement": "The slab's 3 methods with dispersion agree on the sign, and span 0.25 eV, or 12% of r²SCAN+rVV10's value. RPBE, without dispersion, has the opposite sign to r²SCAN+rVV10."}, {"quantity": "desorption energy of what leaves", "definition": "The energy of the products apart less that of the path's end. It includes the surface's relaxation afterwards, and no barrier to it was searched for.", "eV": {"r²SCAN+rVV10": 0.56, "HSE06-D3(BJ)": 0.39, "rev-vdW-DF2": 0.47, "RPBE": -0.89, "ωB97M-V on a cluster": 0.53}, "agreement": "The slab's 3 methods with dispersion agree on the sign, and span 0.17 eV, or 30% of r²SCAN+rVV10's value. RPBE, without dispersion, has the opposite sign to r²SCAN+rVV10."}], "notes": ["HSE06-D3(BJ)'s exact exchange is on VASP's coarser grid (PRECFOCK = Fast). "], "states": {"about": "All of these are r²SCAN+rVV10's, unless a key names another method. An atom's number is its place in the cell, and a bonded neighbour is any atom within about 1.3 times the sum of the covalent radii, which at a saddle can be a mere contact. Energies count from the surface before the step, with any arriving gas far away. Stiff vibrations are the harmonic ones above 1300 cm⁻¹, of the atoms around the reacting bonds alone. A slab's gap and edges are those of the whole thin slab at its k-points, surface states and underside included, so they aren't the material's own. Where a molecule has no bound empty level, its LUMO is a state of its box. The dipole is the whole cell's, and is positive where its positive end is on top. Bader's charges are from VASP's smooth valence density, in basins that critic2 found, and in tests lay up to 0.23 e from those of our DFT code (about 6% of Si's, and 10% of H's). ", "in_order": [{"state": "the surface before the step", "is": "a minimum", "lengths_Å": {"O105–H109": 0.96}, "stiff_vibrations_per_cm": [3772], "bonded_neighbours_Å": {"O105": "H109 0.96, Si81 1.63", "H109": "O105 0.96"}, "bader_charges_e": {"O105": -1.48, "H109": 0.69}, "gap_eV": {"r²SCAN+rVV10": 6.71, "HSE06-D3(BJ)": 7.76}, "band_edges_from_the_vacuum_eV": {"r²SCAN+rVV10": {"highest_filled": -8.31, "lowest_empty": -1.6}, "HSE06-D3(BJ)": {"highest_filled": -9.2, "lowest_empty": -1.44}}, "dipole_e_Å": -0.1}, {"state": "the arriving gas", "is": "a molecule of ZrC₁₆H₄₀N₄", "lengths_Å": {"Zr113–N116": 2.06}, "bonded_neighbours_Å": {"Zr113": "N131 2.06, N116 2.06, N146 2.06, N161 2.08, C145 2.82, C117 2.89", "N116": "C115 1.45, C117 1.46, Zr113 2.06"}, "bader_charges_e": {"Zr113": 2.34, "N116": -1.31}, "homo_lumo_gap_eV": {"r²SCAN+rVV10": 3.8, "HSE06-D3(BJ)": 4.63}}, {"state": "the adsorbed complex", "is": "a minimum off the path, the lowest that was found with the gas whole, which may lie at another site", "energy_eV": -1.25, "lengths_Å": {"Zr113–N116": 2.13, "N116–H102": 1.69, "N146–H110": 1.86}, "bonded_neighbours_Å": {"H102": "O98 1.01", "H110": "O106 0.99", "Zr113": "N161 2.04, N131 2.04, N146 2.11, N116 2.13, C160 2.87", "N116": "C115 1.47, C117 1.47, Zr113 2.13", "N146": "C147 1.46, C145 1.47, Zr113 2.11"}, "bader_charges_e": {"H102": 0.67, "H110": 0.69, "Zr113": 2.34, "N116": -1.3, "N146": -1.29, "sum over the atoms from the gas": 0.17}, "gap_eV": {"r²SCAN+rVV10": 3.67, "HSE06-D3(BJ)": 4.56}, "dipole_e_Å": 0.63}, {"state": "the path's start", "is": "no minimum, but the point from which DFT's free relaxation began, as the potential's search placed it", "energy_eV": -0.32, "lengths_Å": {"H109–N116": 3.64, "Zr113–O105": 4.21, "O105–H109": 0.96, "Zr113–N116": 2.06}}, {"state": "the path's end", "is": "a minimum", "energy_eV": -2.14, "lengths_Å": {"H109–N116": 1.02, "Zr113–O105": 2.17, "O105–H109": 2.06, "Zr113–N116": 2.49}, "bonded_neighbours_Å": {"O105": "Si81 1.60, Zr113 2.17", "H109": "N116 1.02", "Zr113": "N146 2.03, N131 2.12, N161 2.16, N116 2.49, O105 2.17, C145 2.81, C162 2.81", "N116": "H109 1.02, C115 1.49, C117 1.49, Zr113 2.49"}, "bader_charges_e": {"O105": -1.54, "H109": 0.49, "Zr113": 2.42, "N116": -1.21}, "gap_eV": {"r²SCAN+rVV10": 3.48, "HSE06-D3(BJ)": 4.43}, "dipole_e_Å": 0.61, "other_bonds_since_the_reactants": "Zr113–C117 parted"}, {"state": "the surface after the step", "is": "a minimum", "lengths_Å": {"Zr113–O105": 2.05}, "bonded_neighbours_Å": {"O105": "Si81 1.60, Zr113 2.05", "Zr113": "N146 2.04, N131 2.05, N161 2.07, O105 2.05, C145 2.79, C132 2.84"}, "bader_charges_e": {"O105": -1.51, "Zr113": 2.38}, "gap_eV": {"r²SCAN+rVV10": 3.75, "HSE06-D3(BJ)": 4.57}, "band_edges_from_the_vacuum_eV": {"r²SCAN+rVV10": {"highest_filled": -4.95, "lowest_empty": -1.2}, "HSE06-D3(BJ)": {"highest_filled": -5.57, "lowest_empty": -1.0}}, "dipole_e_Å": 0.29}, {"state": "the leaving gas", "is": "a molecule of C₄H₁₁N", "lengths_Å": {"H109–N116": 1.02}, "bonded_neighbours_Å": {"H109": "N116 1.02", "N116": "H109 1.02, C117 1.46, C115 1.46"}, "bader_charges_e": {"H109": 0.4, "N116": -1.16}, "homo_lumo_gap_eV": {"r²SCAN+rVV10": 5.1, "HSE06-D3(BJ)": 5.56}}]}, "structures": {"about": "Positions in Å of the reacting groups and the atoms that hold them, with the vacuum along +z. The slab is periodic in its plane, so two bonded atoms may be printed a cell apart. The minima and saddles are r²SCAN+rVV10's.", "the path's start": "Si81 5.01 12.31 12.78; O105 4.65 11.68 14.23; H109 5.22 11.03 14.64; Zr113 5.16 12.15 18.39; C114 6.35 8.40 19.07; C115 5.85 9.18 17.85; N116 4.78 10.13 18.14; C117 3.48 9.50 18.36; C118 2.84 8.96 17.08; H119 6.73 9.08 19.83; H120 5.55 7.80 19.52; H121 7.15 7.72 18.78; H122 6.69 9.73 17.42; H123 5.53 8.47 17.07; H124 3.57 8.68 19.09; H125 2.81 10.23 18.81; H126 2.76 9.76 16.33; H127 3.43 8.15 16.65; H128 1.84 8.57 17.28; C129 6.92 13.83 21.66; C130 5.64 13.65 20.84; N131 5.36 12.28 20.44; C132 5.21 11.32 21.52; C133 4.13 11.69 22.54; H134 7.11 14.89 21.86; H135 7.78 13.41 21.12; H136 6.85 13.32 22.62; H137 4.79 14.09 21.40; H138 5.72 14.27 19.93; H139 6.16 11.17 22.05; H140 4.96 10.36 21.07; H141 3.17 11.85 22.05; H142 4.39 12.60 23.09; H143 4.02 10.89 23.28; C144 9.16 11.13 17.60; C145 8.10 11.88 18.40; N146 7.05 12.52 17.61; C147 7.56 13.49 16.64; C148 8.24 14.70 17.29; H149 8.70 10.42 16.90; H150 9.79 11.81 17.02; H151 9.82 10.58 18.27; H152 8.61 12.62 19.05; H153 7.62 11.18 19.10; H154 6.72 13.83 16.03; H155 8.26 13.01 15.94; H156 9.15 14.41 17.81; H157 8.51 15.44 16.53; H158 7.57 15.17 18.02; C159 4.37 15.05 16.52; C160 3.21 14.59 17.37; N161 3.47 13.32 18.02; C162 2.36 12.92 18.88; C163 1.11 12.44 18.14; H164 5.28 15.16 17.11; H165 4.16 16.03 16.06; H166 4.57 14.34 15.71; H167 2.99 15.35 18.14; H168 2.31 14.54 16.74; H169 2.09 13.76 19.55; H170 2.71 12.12 19.55; H171 0.35 12.09 18.84; H172 1.36 11.62 17.46; H173 0.67 13.24 17.54", "the path's end": "Si81 4.95 12.34 12.84; O105 4.53 11.77 14.27; H109 4.23 10.01 15.31; Zr113 4.44 12.50 16.31; C114 6.02 9.33 18.05; C115 5.59 9.30 16.59; N116 4.31 10.01 16.33; C117 3.14 9.22 16.84; C118 2.71 8.12 15.89; H119 6.04 10.35 18.44; H120 5.36 8.74 18.68; H121 7.03 8.91 18.13; H122 6.35 9.77 15.96; H123 5.50 8.26 16.26; H124 3.41 8.82 17.82; H125 2.30 9.90 17.00; H126 2.39 8.55 14.93; H127 3.50 7.40 15.68; H128 1.86 7.58 16.31; C129 6.27 12.69 20.19; C130 5.31 13.38 19.22; N131 4.46 12.48 18.43; C132 3.65 11.61 19.27; C133 2.78 12.32 20.31; H134 6.89 13.44 20.69; H135 6.93 12.00 19.66; H136 5.75 12.13 20.97; H137 4.68 14.09 19.79; H138 5.89 13.99 18.52; H139 4.28 10.88 19.81; H140 3.00 11.01 18.63; H141 2.15 13.08 19.84; H142 3.37 12.81 21.08; H143 2.13 11.59 20.81; C144 8.18 12.07 15.45; C145 7.24 12.55 16.54; N146 6.20 13.48 16.12; C147 6.70 14.75 15.60; C148 7.35 15.64 16.65; H149 7.63 11.68 14.59; H150 8.83 12.88 15.09; H151 8.83 11.28 15.83; H152 7.82 12.96 17.39; H153 6.73 11.67 16.98; H154 5.87 15.28 15.12; H155 7.43 14.56 14.80; H156 8.21 15.15 17.11; H157 7.70 16.57 16.19; H158 6.64 15.91 17.44; C159 3.50 15.86 16.57; C160 2.43 14.84 16.91; N161 2.59 13.61 16.13; C162 1.64 12.59 16.60; C163 0.17 12.76 16.21; H164 4.49 15.50 16.87; H165 3.32 16.80 17.11; H166 3.51 16.08 15.50; H167 2.47 14.61 17.99; H168 1.44 15.28 16.72; H169 1.69 12.51 17.70; H170 1.95 11.61 16.19; H171 -0.42 11.97 16.69; H172 0.05 12.68 15.13; H173 -0.21 13.72 16.55"}, "notes_on_the_results": {"doubts": ["This path's product lies 0.6 eV above the lowest that was found in r²SCAN+rVV10, so the rise to it is this path's alone, and the step's may be far lower."]}, "run_times": ["search for the step's paths with the learned potential PET-MAD and D3(BJ) (173 atoms): 9,065 s on 16 vCPUs (AMD EPYC).", "first guesses at the step's saddles with the learned potential PET-MAD and D3(BJ) (173 atoms): 1,224 s on 16 vCPUs (AMD EPYC).", "searches for saddles and their ends with a learned potential, and not DFT, 3 runs (173 atoms): 37 to 515 s each on one shared H100.", "relaxations with a learned potential, and not DFT, 2 runs (157 to 173 atoms): 49 to 60 s each on one shared H100.", "checks of the proposed structures with the learned potential PET-MAD and D3(BJ), 2 runs (173 atoms): 124 to 1,083 s each on 8 vCPUs (AMD EPYC, Intel Xeon).", "search for the lowest product with the learned potential PET-MAD and D3(BJ) (173 atoms): 1,191 s on 16 vCPUs (AMD EPYC).", "single points of a molecule or a capped cluster in HSE06-D3(BJ), ωB97M-V, r²SCAN+rVV10, in a triple-zeta basis, in PySCF, 2 runs (6 to 16 atoms): 18 to 56 s each on 8 vCPUs (AMD EPYC).", "single points of a molecule or a capped cluster in HSE06-D3(BJ), ωB97M-V, r²SCAN+rVV10, in a triple-zeta basis, in PySCF, 2 runs (51 to 61 atoms): 554 to 813 s each on 32 vCPUs (Intel Xeon).", "single points of a molecule or a capped cluster in HSE06-D3(BJ), ωB97M-V, r²SCAN+rVV10, in a triple-zeta basis, in PySCF, in which at least one calculation stopped for want of memory, 2 runs (67 atoms): 450 to 500 s each on 32 vCPUs (AMD EPYC, Intel Xeon).", "single points of a molecule or a capped cluster in HSE06-D3(BJ), ωB97M-V, r²SCAN+rVV10, in a triple-zeta basis, in PySCF, 2 runs (67 atoms): 725 to 908 s each on 60 vCPUs (Intel Xeon)."]}